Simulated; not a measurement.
{"formula": "CsC10", "space_group": "Im-3", "property": "lattice thermal conductivity", "of": {"temperature_K": 600}, "method": {"name": "the phonons' Boltzmann equation with three-phonon, four-phonon and isotope scattering, and wave-like tunnelling between branches, on forces from r²SCAN", "program": "The DFT code, phono3py 4.13 and FourPhonon 1.3, with our own scripts for the force constants", "known_error": "In our test of r²SCAN near 300 K on 44 crystals that are bonded in three dimensions, it lay typically 13% above single crystals' measured values and 50% above polycrystals', and one in ten was off by a factor of 2."}, "notes": ["The conductivity is a mean over directions, for the perfect lattice as it is at 0 K, whether or not that survives to this temperature.", "The force constants were fitted to the forces in 22 randomly displaced supercells, with Born charges found by perturbation theory with r²SCAN.", "The strongest bonds set the cubic forces' share, which says little of a loosely held atom.", "The carriers' medians are weighted by the heat that each mode carries, and that of the free path needn't be the product of the other two. These medians follow whichever modes still carry the heat, so more scattering can raise them.", "Branches are counted from the lowest at each wavevector.", "The phonons' mesh has 125 wavevectors, and a listed mode's share of the heat is that of all its equivalent wavevectors together. The modes nearest Γ also stand for the longer waves that the mesh misses, so their shares, and those of the lowest frequencies, depend on the mesh.", "Tunnelling between branches is in the conductivity, and is left out of the shares of the heat and of the medians.", "Wavevectors q are in the reciprocal axes of the conventional cell."], "caution": "Some of these results are doubtful; see the notes after them.", "values": {"conductivity_W_per_m_K": 0.96, "isotopically_pure_conductivity_W_per_m_K": 0.99, "conductivity_in_100_nm_grains_W_per_m_K": 0.89, "frequency_below_which_heat_is_carried_in_100_nm_grains_cm-1": {"50%": 42, "90%": 76}, "percent_of_heat_by_the_lowest_three_branches_in_100_nm_grains": 48, "lattice_thermal_diffusivity_mm2_per_s": 0.41, "isochoric_heat_capacity_MJ_per_m3_K": 2.33, "heat_carriers": {"median_free_path_nm": 11, "median_speed_km_per_s": 1.4, "median_lifetime_ps": 9.2, "percent_of_heat_capacity_that_carries_half_the_heat": 1.0}, "frequency_below_which_heat_is_carried_cm-1": {"50%": 39, "90%": 75}, "percent_of_heat_by_frequency_cm-1": {"0 to 50": 59, "50 to 100": 34, "100 to 150": 0, "150 to 200": 0, "200 to 250": 0, "250 to 300": 3, "over 300": 3}, "percent_of_heat_by_branch": {"1": 15, "2": 16, "3": 21, "4": 3, "5": 0, "6": 0, "7 to 198": 45}, "modes_that_carry_the_most_heat": [{"branch": 3, "at": "q = (1/5, 1/5, 0)", "equivalent_wavevectors": 12, "frequency_cm-1": 30, "speed_km_per_s": 3.4, "lifetime_ps": 9.2, "percent_of_heat": 18.6}, {"branch": 2, "at": "q = (1/5, 1/5, 0)", "equivalent_wavevectors": 12, "frequency_cm-1": 18, "speed_km_per_s": 2.1, "lifetime_ps": 8.1, "percent_of_heat": 6.0}, {"branch": 1, "at": "q = (1/5, 1/5, 0)", "equivalent_wavevectors": 12, "frequency_cm-1": 17, "speed_km_per_s": 2.0, "lifetime_ps": 8.5, "percent_of_heat": 5.7}, {"branch": 2, "at": "q = (2/5, 1/5, 1/5)", "equivalent_wavevectors": 24, "frequency_cm-1": 30, "speed_km_per_s": 1.7, "lifetime_ps": 7.0, "percent_of_heat": 5.1}, {"branch": 1, "at": "q = (2/5, 1/5, 1/5)", "equivalent_wavevectors": 24, "frequency_cm-1": 28, "speed_km_per_s": 1.6, "lifetime_ps": 6.4, "percent_of_heat": 3.9}, {"branch": 17, "at": "q = (3/5, 2/5, 1/5)", "equivalent_wavevectors": 24, "frequency_cm-1": 65, "speed_km_per_s": 1.2, "lifetime_ps": 9.2, "percent_of_heat": 3.1}, {"branch": 7, "at": "q = (2/5, 1/5, 1/5)", "equivalent_wavevectors": 24, "frequency_cm-1": 46, "speed_km_per_s": 0.95, "lifetime_ps": 12, "percent_of_heat": 2.9}, {"branch": 4, "at": "q = (3/5, 2/5, 1/5)", "equivalent_wavevectors": 24, "frequency_cm-1": 42, "speed_km_per_s": 0.98, "lifetime_ps": 10, "percent_of_heat": 2.2}], "heat_capacity_weighted_anharmonic_linewidth_percent_of_frequency": 1.2, "cubic_forces_at_classical_thermal_displacements_percent_of_harmonic": 13, "four_phonon_percent_of_heat_carrying_phonons_scattering": 10, "tunnelling_percent_of_conductivity": 48}, "structure": {"cell": {"a": 11.861}, "sites": [["Cs", "12e", 0.2222, 0, 0.5], ["C", "24g", 0, 0.06, 0.2937], ["C", "48h", 0.0607, 0.2185, 0.1949], ["C", "48h", 0.0984, 0.1206, 0.2559]], "relaxed_in": "r²SCAN", "starting_structure": "a measured one from the Crystallography Open Database"}, "ground_state": {"method": "r²SCAN", "program": "dft", "energy_above_hull_meV_per_atom": 249, "magnetic_order": "none"}, "notes_on_the_results": {"notes": ["The conductivity would be 12% higher without four-phonon scattering, and 2% higher in the relaxation-time approximation.", "Our own correction for the longest sound waves, which phono3py's mesh samples poorly, gives 8% of the conductivity.", "The grains' walls are taken to scatter every phonon. The conductivity in grains includes 0.46 W/(m K) of tunnelling, which was calculated again with the walls' scattering added to the modes' widths.", "Tunnelling isn't calculated again for the mean values without four-phonon scattering and with one isotope of each element, but is held at 0.46 W/(m K).", "By the fitted force constants, the lowest optical mode at Γ is 43 cm⁻¹, with 100% of its kinetic energy on Cs; and the lowest mode of the waves that double the cell, at N, is 36 cm⁻¹, moving the atoms mostly across the wavevector, with 76% of its kinetic energy on Cs and 24% on C. Under 40 cm⁻¹ the fit can be off by tens of cm⁻¹, and can hide a weak instability. A mode can be low because its atoms are heavy, so these shares needn't show which atom is held most loosely.", "The fitted force constants give no imaginary phonon.", "Its harmonic spectrum, by frozen waves, leaves it unsettled whether any mode is imaginary.", "The remaining notes are on the crystal's structure and ground state.", "At its size, the gap in r²SCAN is typically 20 to 40% too narrow, by our tests, and can be under half the real one."]}, "run_times": {"this_property": ["Drawing of randomly displaced supercells: 3 s on 4 vCPUs (AMD EPYC).", "r²SCAN single point, 26 runs: from 11 s (198 atoms, 2 k-points) to 1.7 min (330 atoms, 2×2×2 k-mesh) on 16 vCPUs, summing to 16 min.", "r²SCAN DFPT permittivity and Born charges with their ground state (66 atoms, 4×4×4 k-mesh, further k-points of its own for the field's response): 1.8 min on 16 vCPUs (Intel Xeon).", "phono3py and FourPhonon, phonon Boltzmann transport with three-phonon scattering and randomly sampled four-phonon processes, after a fit of force constants to given forces (66 atoms, 125 three-phonon q-points): 10 min on 16 vCPUs (AMD EPYC).", "Together these used 7.5 vCPU-hours."]}}